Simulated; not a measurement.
{"film": "amorphous InGaZnO₄ of low density (4.75 g/cm³)", "defect": "one added H", "method": "Plane-wave PAW DFT in VASP 6.6.1, with the potentials In_d, Ga_d_GW, Zn, O and H, at 450 eV, in a periodic amorphous cell of about 72 metal atoms, made self-consistent at the one k-point (¼, ¼, ¼). Each run begins with a rough one in PBEsol, which in a charged cell gives a BRMIX warning, as it starts from neutral atoms. Every run is a single point at a structure that r²SCAN relaxed in our DFT code, in a cell that a learned potential had quenched. A defect's structure is a minimum from a search about one site. It needn't be the lowest there, nor its charge the stable one. The cell has one defect for about 100 O, and a uniform background cancels any charge. Its O are matched to the perfect film's by the least movement, which also names any vacant site, and a distance from the defect is from the nearest of that site and its H. r²SCAN and LAK are meta-GGAs, and HSE06 is a screened hybrid. A shift is a core electron's binding energy, as XPS sees it, less its element's mean in the perfect cell. An initial-state shift has no hole, and is that of the depth of r²SCAN's 1s level, for the metals too. A shift with the hole comes from the cost in total energy of taking an electron from one atom's O 1s, In 3d, Ga 2p or Zn 2p shell and out of the cell, while the valence electrons relax, without spin, and the atoms and the other core electrons are held. That cost less the 1s level's depth is set against its mean over eight O, or two atoms of that metal, drawn at random from the perfect cell, and the difference is added to the initial-state shift. A defect's cell is aligned with the perfect one on the levels of the half of the atoms that lie furthest from the defect. The atoms described are any hydroxyl's O, the nearest metal to any H on metal and, where electrons are trapped, the nearby metal or pair of metals whose spheres gain most s electrons in r²SCAN. Beside an H, those must also match the metals that hold the electrons in our DFT code. If that leaves no O or no metal, the most changed one is added, which is that within 4 Å whose 1s level the defect moves most, up or down. In, Ga and Zn count as bonded to O within 2.65, 2.35 and 2.5 Å, and to H within 2.45, 2.2 and 2.25, and H to O within 1.3.", "film's_making": "The film is modelled by 8 cubic, periodic and stoichiometric cells of 168 atoms, with no surface and no hydrogen of their own. A learned potential cooled each from a melt, at 10 K/ps from 1,900 to 700 K, in a swollen box that it then released, which left it less dense, with wider voids. r²SCAN relaxed the cells to zero pressure, though a cube keeps a shear stress of about 1 GPa, and aged them: it put a vacancy (neutral, and +2) or a proton at each O, or a hydride beside each metal atom, relaxed, undid that and relaxed again, and kept any form that was over 0.04 eV lower with no O–O or metal–metal bond. A wider search can still find lower ones. A sputtered or ALD film isn't made so, and its structure may differ.", "known_errors": "An initial-state shift can have the wrong sign beside a defect: in our first 450 or so defects, r²SCAN's hole added 0.4 to 1.0 eV at a hydroxyl, and took 0.3 to 1.0 eV from a metal with trapped electrons, 0.2 ± 0.1 from a hydride's metal and 0.1 ± 0.2 from an O beside a vacancy. Beside a charged defect that was alone, with no free carriers, the shifts would be roughly 0.2 eV higher for each positive charge and lower for each negative one, which can be 100% of them, and that isn't added. The few drawn atoms leave the zero of the shifts with a hole unsure by about 0.04 eV, or 8% of a shift of 0.5 eV. In five defects' cells, a cutoff of 600 eV or four k-points moved r²SCAN's shifts by at most 0.01 eV, or 2% of their mean size. Between gases, such shifts were within about 5% of those of PySCF with all electrons, though each metal had only two or three gases. No larger cell was tried, and no second code has repeated a film.", "lab_check": "Against hydroxyls' measured O 1s shifts in eight crystalline hydroxides and oxyhydroxides, r²SCAN's were 14% (0.16 eV) off on average, mostly too small, which passes our bar of 25%. LAK's and HSE06's were 12% off. In amorphous InGaZnO₄, ZnGa₂O₄ and ZnAl₂O₄, seven separations of O 1s from a metal's line, less the same in that metal's own oxide, were 92% (0.23 eV) off in r²SCAN, which misses that bar, though the sources themselves scatter by 0.1 to 0.3 eV. The shifts of metal–metal bonds in GaSe and InSe had the right sign and were 33% too small, but are too few for a test. No shift at a vacancy or a hydride was checked.", "series": "XPS shifts: added H atoms in amorphous InGaZnO₄ of low density (4.75 g/cm³)", "cell": {"name": "cell 3, site 92", "atoms_with_no_defect": "In24 Ga24 Zn24 O96", "side_Å": 13.65, "film's_density_g/cm³": 4.75}, "charge": "+1", "hydrogen_is": "a hydroxyl", "atoms_within_4_Å_of_the_defect_or_described_below,_by_their_numbers_in_this_cell,_xyz_in_Å": "H 168: 0.00 0.00 0.00; O 125: 0.21 -0.95 0.02; In 5: -1.68 -1.81 -0.72; O 122: -2.06 0.11 -1.62; In 23: 1.03 -1.39 1.98; O 84: 1.65 1.95 -0.77; Ga 32: 2.76 0.50 -0.38; O 92: 2.56 -0.14 1.36; O 117: -2.88 -1.11 0.89; O 158: -0.46 -0.62 3.19; Zn 70: 0.87 1.86 -2.66; O 124: -0.75 -2.04 -2.66; In 22: 1.48 -1.49 -2.84; O 167: 2.94 -0.23 -2.03; Zn 58: -2.30 -0.79 2.66; Zn 63: -1.37 -0.29 -3.33; O 118: 0.52 0.20 -3.72; O 77: -1.04 -3.80 -0.15", "atoms": [{"line": "O 1s of atom 125", "is": "a hydroxyl's O", "neighbours_(and_how_many_O_each_metal_has)": "In at 2.18 Å (5 O), In at 2.20 Å (6 O); H at 0.970 Å", "from_the_defect_Å": 0.97, "in_the_perfect_film": "In at 2.12 Å (5 O), In at 2.19 Å (5 O), In at 2.38 Å (5 O)", "moved_from_there_Å": 0.72, "initial-state_shift_in_r²SCAN_eV": 0.8, "of_which_the_change_from_the_perfect_film_eV": 0.97, "shift_with_the_hole_eV": {"r²SCAN": 1.47, "LAK": 1.6, "HSE06": 1.5}}, {"line": "Ga 2p of atom 32", "is": "the most changed metal within 4 Å", "neighbours": "O at 1.82, 1.86, 1.87 and 1.89 Å; nearest metal In at 2.96 Å", "from_the_defect_Å": 2.83, "in_the_perfect_film": "O at 1.83, 1.86, 1.86 and 1.93 Å; nearest metal In at 2.99 Å", "moved_from_there_Å": 0.13, "initial-state_shift_in_r²SCAN_eV": 0.2, "of_which_the_change_from_the_perfect_film_eV": 0.22, "shift_with_the_hole_eV": {"r²SCAN": 0.19, "LAK": 0.2, "HSE06": 0.21}}], "other_atoms_within_4_Å": {"columns": "the atom (and its neighbours), its distance from the defect in Å, its initial-state shift in r²SCAN, and the change in that from the perfect film, in eV", "rows": ["In 5 (6 O, was 5 O) 2.57 -0.34 -0.18", "O 122 (In2Zn) 2.62 -0.29 0.09", "In 23 (5 O) 2.63 0.05 0.01", "O 84 (Ga2Zn) 2.67 0.24 0.22", "O 92 (In2Ga) 2.91 0.37 0.24", "O 117 (InGaZn) 3.21 -0.05 -0.12", "O 158 (InZn3) 3.28 -0.11 -0.01", "Zn 70 (4 O) 3.36 -0.02 -0.01", "O 124 (In3Zn, was In2Zn) 3.44 -0.47 0.12", "In 22 (5 O) 3.53 -0.10 0.00", "O 167 (InGaZn) 3.58 0.21 0.21", "Zn 58 (4 O) 3.61 -0.27 0.01", "Zn 63 (4 O) 3.61 -0.27 -0.07", "O 118 (In2Zn2) 3.76 -0.01 -0.11", "O 77 (In2Ga) 3.94 -0.07 -0.02"]}, "initial-state_shifts_in_r²SCAN_of_the_cell's_95_O_other_than_a_hydroxyl's": {"mean_change_from_the_perfect_film_of_the_9_within_4_Å_eV": 0.07, "greatest_eV": {"here": 1.14, "at_the_same_sites_in_the_perfect_film": 0.85}, "number_over_+0.8_eV": {"here": 1, "at_the_same_sites_in_the_perfect_film": 1}}, "rough_addition_to_the_shifts_beside_the_defect_if_it_were_alone,_with_no_background_or_free_carriers,_as_a_point_charge_in_the_film's_calculated_static_permittivity_eV": 0.3, "mean_seconds_for_one_hole_on_16_vCPUs,_with_the_last_two_starting_from_r²SCAN's_orbitals": {"the start in PBEsol": 227, "r²SCAN": 387, "LAK": 432, "HSE06": 2072}, "run_times": ["r²SCAN ground state, with core levels and field gradients, in VASP, 2 runs (168 to 169 atoms): 831 to 928 s each on 16 vCPUs (AMD EPYC, Intel Xeon).", "single points with a core hole in r²SCAN, then LAK, then HSE06, in VASP, 2 runs (169 atoms): 2,789 to 3,452 s each on 16 vCPUs (Intel Xeon).", "LAK ground state, with core levels and field gradients, in VASP (169 atoms): 1,194 s on 16 vCPUs (AMD EPYC).", "HSE06 ground state, with core levels and field gradients, in VASP (169 atoms): 3,915 s on 16 vCPUs (AMD EPYC)."]}